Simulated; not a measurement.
{"formula": "RuGe", "space_group": "P2_13", "property": "point defect", "of": {"defect": "B on Ge's site"}, "method": {"name": "HSE06 supercell at one k-point, with the atoms held where r²SCAN left them after a search in PBEsol, and corrected for its size", "program": "VASP 6.6.1, with our DFT code for the band gap and the permittivities, and pydefect 0.10.1 for the correction", "known_error": "Only two deep acceptors' levels were checked, which were 0.06 and 0.13 eV deeper than measured."}, "notes": ["This method can miss carriers that trap themselves on low-spin Co in its oxides, so it may miss one on Ru here, and a shallow level may in truth be deep.", "Only the nearest neighbours are listed, so longer bonds may be left out.", "A shallow level's depth isn't the hybrid's own, since the model takes its mass and permittivity from the study in r²SCAN.", "The remaining notes are on the crystal's structure and ground state.", "In an intermetallic compound, boride, carbide or silicide of a transition metal, the gap in r²SCAN can be too wide as well as too narrow."], "caution": "Some of these results are doubtful; see the notes after them.", "structure": {"cell": {"a": 4.854}, "sites": [["Ru", "4a", 0.3727, 0.3727, 0.3727], ["Ge", "4a", 0.6639, 0.6639, 0.6639]], "relaxed_in": "r²SCAN", "starting_structure": "a calculated one from the Materials Project"}, "values": {"host_band_gap_eV": 0.61, "stable_charges": [0, -1], "transition_levels": [{"charges": "0/-1", "above_valence_band_eV": 0.0, "below_conduction_band_eV": 0.61, "kind": "shallow acceptor"}]}, "ground_state": {"method": "r²SCAN", "program": "our DFT code", "energy_above_hull_meV_per_atom": 7, "magnetic_order": "none"}, "notes_on_the_results": {"notes": ["Charges from +1 to −1 were calculated, in a supercell of 64 atoms whose images lie 9.7 Å apart. There, at one mean-value k-point, away from Γ, VASP relaxed six defect structures with PBEsol, and then, with r²SCAN, the best at each charge that the defect held. A relaxation stops, often at its first step in the second functional, once it is predicted to gain under 4 meV more in the first or 8 meV in the second, and that gain is counted. One that runs out of steps may have up to 50 meV left. The size correction (after Kumagai and Oba) uses a static permittivity of 54, from our DFT code's perturbation theory with r²SCAN. That functional gives this crystal a direct gap of only 0.29 eV, so the permittivity is a rough one, from a coarse k-mesh that avoids the points of high symmetry.", "VASP then ran HSE06 on two of the defect's structures and on the perfect cell, with the atoms held. Those are the states that were stable in r²SCAN or might become so, and the hybrid hasn't tested any other charge. The valence-band top is the perfect cell's highest level, moved by r²SCAN's step from its k-point to the true top, and the gap of 0.6 eV is HSE06's by our DFT code.", "As the Fermi level rises through the gap, the defect's charge goes from 0 to −1. (0/−1) is shallow: no deeper state of its hole was found, and a hydrogen-like model with a calculated band mass of 1.7 free-electron masses binds it by under 0.01 eV. No positive state was found to be stable in the gap.", "Counting from the valence-band top, the study from r²SCAN's energies, in the same gap, has (0/−1) shallow, under 0.01 eV from the valence-band top by a hydrogen-like model.", "At a charge of −1, it has 7 Ru at 2.22 to 2.89 Å, where Ge had 7 Ru at 2.45 to 2.80 Å.", "In HSE06 some of the charge is in a band at a charge of 0, so that state is left out.", "These further numbers aren't settled. A state at a charge of 0 isn't counted, since some of the charge is in a band. If it is counted, then by HSE06's own states, at 0 and −1, (0/−1) lies 0.13 eV above the valence-band top. The energy of so spread a hole depends on the cell. At its one k-point, the perfect crystal's highest filled level lies 0.09 eV below the valence-band top, and the hole gains up to 0.14 eV by exchange with itself.", "The remaining notes are on the crystal's structure and ground state.", "Learned potentials relaxed some other structures of this formula and put them higher, and DFT didn't calculate them, so one may still be lower."]}, "run_times": {"this_property": ["Our DFT code, r²SCAN single point (8 atoms, 5×5×5 k-mesh): 4 s on 4 vCPUs (AMD EPYC 9R45).", "Our DFT code, HSE06 single point with band energies, 4 runs (8 atoms, 128 k-points): from 33 s (bands at 2 k-points) to 2.5 min (bands at 15 k-points) on 16 vCPUs (AMD EPYC), summing to 7.3 min.", "Our DFT code, r²SCAN single point with band energies (8 atoms, 250 k-points, bands at 4 k-points): 8 s on 4 vCPUs (AMD EPYC).", "Our DFT code, r²SCAN DFPT permittivity and Born charges with their ground state (8 atoms, 5×5×5 k-mesh): 4.9 min on 4 vCPUs (AMD EPYC).", "Our DFT code, r²SCAN DFPT Γ-point phonons with their ground state (8 atoms, 5×5×5 k-mesh): 17 min on 4 vCPUs (AMD EPYC).", "pydefect, finite-size charge corrections, 6 runs: 2 to 3 s each on 4 vCPUs (AMD EPYC), summing to 13 s.", "Its runs, timed or not, include those on the perfect crystal, and the semilocal search for the defect's structures."]}}